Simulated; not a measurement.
{"formula": "La12Ru2Pt5", "space_group": "C2/m", "property": "electric field gradients and quadrupole couplings", "method": {"name": "r²SCAN", "program": "dft", "known_error": "These runs use the DFT code's usual PAW data, as the ground state did."}, "notes": ["The gradients are for atoms at rest. Vzz is the tensor's principal value of largest size. A coupling is the size of eQVzz/h, for the isotope's tabulated quadrupole moment Q (Stone, IAEA, INDC(NDS)-0833, 2021). A site's number counts its element's sites in the structure's order.", "Spin–orbit coupling is left out, which can move the gradients at and beside Pt. In our tests it moved some heavy elements' by next to nothing, and Bi's in Bi₂Se₃ by over half.", "The gradients are those of the magnetic state, whose order, uneven filling of the orbitals or slight distortion can give a site a gradient or an asymmetry that the structure's symmetry forbids. Where it makes a site's atoms differ, the largest is given. An NQR line leaves out the hyperfine field of that order, which would split it."], "caution": "Some of these results are doubtful; see the notes after them.", "structure": {"cell": {"a": 16.718, "b": 7.675, "c": 9.519, "beta": 106.26}, "sites": [["La", "4i", 0.0094, 0, 0.8045], ["La", "4i", 0.4977, 0, 0.2397], ["La", "8j", 0.1545, 0.2456, 0.57], ["La", "8j", 0.1697, 0.2666, 0.0922], ["Ru", "4g", 0, 0.2858, 0], ["Pt", "2c", 0, 0, 0.5], ["Pt", "4i", 0.3026, 0, 0.6408], ["Pt", "4i", 0.3105, 0, 0.1686]], "relaxed_in": "r²SCAN", "starting_structure": "a calculated one from the Alexandria database"}, "values": {"sites": {"La1": {"Vzz_1e21_V_per_m2": -11.6, "asymmetry": 0.56, "isotope": "139La", "quadrupole_coupling_size_MHz": 57.9, "highest_NQR_line_MHz": 12.0}, "La2": {"Vzz_1e21_V_per_m2": -13.5, "asymmetry": 0.26, "isotope": "139La", "quadrupole_coupling_size_MHz": 67.3, "highest_NQR_line_MHz": 14.3}, "La3": {"Vzz_1e21_V_per_m2": -4.29, "asymmetry": 0.27, "isotope": "139La", "quadrupole_coupling_size_MHz": 21.4, "highest_NQR_line_MHz": 4.55}, "La4": {"Vzz_1e21_V_per_m2": 6.69, "asymmetry": 0.18, "isotope": "139La", "quadrupole_coupling_size_MHz": 33.3, "highest_NQR_line_MHz": 7.12}, "Ru": {"Vzz_1e21_V_per_m2": -7.98, "asymmetry": 0.7, "isotope": "101Ru", "quadrupole_coupling_size_MHz": 88.7, "highest_NQR_line_MHz": 24.7}, "Pt1": {"Vzz_1e21_V_per_m2": 27.0, "asymmetry": 0.22, "Vzz_axis": "along c (towards a neighbouring La)"}, "Pt2": {"Vzz_1e21_V_per_m2": -4.63, "asymmetry": 0.25, "Vzz_axis": "at 52° to its shortest bond (to La)"}, "Pt3": {"Vzz_1e21_V_per_m2": -11.0, "asymmetry": 0.85, "Vzz_axis": "at 81° to its shortest bond (to La)"}}}, "ground_state": {"method": "r²SCAN", "program": "dft", "energy_above_hull_meV_per_atom": 48, "magnetic_order": "ferromagnetic", "kind_of_order_is_decided_in_this_method": false}, "notes_on_the_results": {"notes": ["By Löwdin's projections in the DFT code, Pt1's d orbitals hold 8.96 electrons, and dxy + dx²−y² − (dxz + dyz)/2 − dz² is +0.05, with z along the axis of Vzz; Pt2's d orbitals hold 8.96 electrons, and dxy + dx²−y² − (dxz + dyz)/2 − dz² is +0.01, with z along the axis of Vzz; Pt3's d orbitals hold 8.99 electrons, and dxy + dx²−y² − (dxz + dyz)/2 − dz² is +0.02, with z along the axis of Vzz. These counts move charge from anions to cations, so they compare only between sites with like neighbours, and to about 0.03 electron. A positive imbalance makes Vzz more positive, but uneven p orbitals, which aren't counted, often outweigh it.", "The gradient at Pt1, Pt2 and Pt3 is what is left of large parts that cancel.", "At La1, La2, La3, La4 and Ru, a coarser mesh of k-points may change the gradient by up to a quarter, or by 0.04 × 10²¹ V/m² where it is small.", "We haven't compared a gradient at Pt1, Pt2 and Pt3 with measurement, so the known error doesn't cover it.", "Where the asymmetry is near 1, Vzz's sign and axis say little.", "The remaining notes are on the crystal's structure and ground state.", "The magnetic order is undecided, since a rougher run with opposed spins, which are slight within the atomic spheres, ended near or below parallel spins and wasn't followed up. DFT often gives a metal weak moments that the real one lacks, so this one's may not be real."]}, "run_times": {"this_property": ["r²SCAN single point with electric field gradients (19 atoms, 360 k-points, spin-polarised): 9.8 min on 16 vCPUs (Intel Xeon).", "r²SCAN single point with electric field gradients on a coarser k-mesh as a check (19 atoms, 192 k-points, spin-polarised): 6.2 min on 16 vCPUs (Intel Xeon).", "r²SCAN single point (19 atoms, 192 k-points, spin-polarised): 5.3 min on 16 vCPUs (Intel Xeon).", "Together these used 5.7 vCPU-hours."]}}